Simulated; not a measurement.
{"formula": "Cs3CdMn2Cl9", "space_group": "P-3m1", "property": "band gap", "method": {"name": "HSE06, without phonons or spin–orbit coupling", "program": "dft"}, "notes": ["Excitations within a partly filled d shell can absorb light far below this gap.", "The remaining notes are on the crystal's structure and ground state.", "r²SCAN+U+rVV10 can choose the wrong magnetic order, or give one to a crystal that really has none."], "structure": {"cell": {"a": 7.257, "c": 8.889}, "sites": [["Cs", "1a", 0, 0, 0], ["Cs", "2d", "1/3", "2/3", 0.3342], ["Cd", "1b", 0, 0, 0.5], ["Mn", "2d", "1/3", "2/3", 0.8372], ["Cl", "3e", 0.5, 0, 0], ["Cl", "6i", 0.1697, 0.8303, 0.6706]], "relaxed_in": "r²SCAN+U+rVV10 (U = 1.7 eV on Mn)", "starting_structure": "a calculated one from the Alexandria database"}, "values": {"band_gap_eV": 4.1, "gap_type": "indirect", "valence_top_at": "L", "conduction_bottom_at": "Γ", "least_direct_gap_eV": 4.14, "least_direct_gap_at": "Γ", "sizes_of_the_largest_moments_within_atomic_spheres_μB": {"Mn": 4.49}}, "ground_state": {"method": "r²SCAN+U+rVV10", "program": "dft", "energy_above_hull_meV_per_atom": 3, "band_gap_eV": 3.38, "magnetic_order": "antiferromagnetic"}, "notes_on_the_results": {"on_the_method": {"known_error": "We have no test on such salts of divalent manganese, and in our tests on ten ionic halides without moments, to which it gave 4 to 6 eV, HSE06 was 1.1 to 2.6 eV narrower than the measured band gap."}}, "run_times": {"this_property": ["HSE06 single point with band energies (15 atoms, 18 k-points, bands at 2 k-points, spin-polarised): 60 s on 16 vCPUs (Intel Xeon)."]}}